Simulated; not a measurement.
{"formula": "KTh2V3O12", "space_group": "C2/c", "property": "Bader charges", "method": {"name": "r²SCAN, with Bader's analysis of the density", "program": "our DFT code", "known_error": "In our tests on over 100 crystals, our DFT code's and VASP's mean charges of an element differed by 0.01 e in the median, and by about 0.3 e at most, in perchlorates, where our DFT code's match a calculation with all the electrons."}, "notes": ["Sites are numbered by element in the order of the structure's list, and are given only where an element's atoms differ by 0.05 e or more.", "A Bader charge is not an oxidation state: in a salt it's usually smaller, and in an alloy it also counts how the atoms share the space.", "Our own script averages the atoms' charges, and gives any maximum of the density on a bond between two like atoms of a non-metal or metalloid to those atoms.", "The values leave out spin–orbit coupling.", "The remaining notes are on the crystal's structure and ground state.", "In a chromate or an alkali metal's vanadate, the gap in r²SCAN can be too wide, as four were by 15 to 23% in our tests."], "structure": {"cell": {"a": 18.538, "b": 7.121, "c": 8.12, "beta": 101.02}, "sites": [["K", "4e", 0, 0.118, 0.25], ["Th", "8f", 0.1537, 0.4074, 0.0356], ["V", "4e", 0, 0.6096, 0.25], ["V", "8f", 0.1894, 0.0821, 0.6843], ["O", "8f", 0.0313, 0.2636, 0.9253], ["O", "8f", 0.076, 0.4725, 0.2454], ["O", "8f", 0.1391, 0.1168, 0.1662], ["O", "8f", 0.1497, 0.2621, 0.5628], ["O", "8f", 0.2039, 0.1498, 0.8906], ["O", "8f", 0.2195, 0.4624, 0.324]], "relaxed_in": "r²SCAN", "starting_structure": "a calculated one from the Materials Project"}, "values": {"mean_charges_e": {"K": 0.9, "Th": 2.89, "V": 2.25, "O": -1.12}, "charges_of_unlike_sites_e": {"O1": -1.09, "O2": -1.15, "O3": -1.08, "O4": -1.1, "O5": -1.14, "O6": -1.16}, "mean_basin_volumes_Å3": {"K": 21.0, "Th": 17.0, "V": 7.5, "O": 15.5}}, "ground_state": {"method": "r²SCAN", "program": "our DFT code", "energy_above_hull_meV_per_atom": 0, "magnetic_order": "none"}, "run_times": {"this_property": ["Our DFT code, r²SCAN single point with Bader charges (36 atoms, 100 k-points): 26 s on 16 vCPUs (AMD EPYC)."]}}